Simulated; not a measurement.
{"formula": "GaAlSb2", "space_group": "I-42d", "property": "surface energy and band edges", "of": {"face": "(0 0 1)", "terminations": ["GaAl, with 2 Sb at 1.53 Å beneath it as cut", "2 Sb, with GaAl at 1.53 Å beneath it as cut"]}, "method": {"name": "r²SCAN+rVV10 on a slab", "program": "dft"}, "notes": ["The cut breaks 5.3 Al–Sb (2.66 Å) and 5.3 Ga–Sb (2.65 Å) bonds per nm², for the two new faces together.", "The slab's two sides differ, so its energy and stress are their means, and any pair of numbers is in the order of the terminations.", "The slab is bare and stoichiometric. A learned potential (PET-OMat) chose its cut.", "The values leave out spin–orbit coupling.", "The remaining notes are on the crystal's structure and ground state.", "Without spin–orbit coupling, a narrow gap in r²SCAN+rVV10 of a compound of Sb, Te, Hg or Tl can be too wide as well as too narrow.", "With spin–orbit coupling a gap in r²SCAN+rVV10 is usually too narrow, so it needn't be nearer the real one than the gap without."], "caution": "Some of these results are doubtful; see the notes after them.", "structure": {"cell": {"a": 6.141, "c": 12.228}, "sites": [["Ga", "4a", 0, 0, 0], ["Al", "4b", 0, 0, 0.5], ["Sb", "8d", 0.2476, 0.25, 0.125]], "relaxed_in": "r²SCAN+rVV10", "starting_structure": "a calculated one from the Alexandria database", "slab": {"atoms": 64, "thickness_A": 24.5, "surface_cell": {"a": 8.68, "b": 8.68, "gamma": 90.0}}}, "values": {"mean_surface_energy_J_per_m2": null, "ionisation_energy_eV": null, "electron_affinity_eV": null}, "ground_state": {"method": "r²SCAN+rVV10", "program": "dft", "energy_above_hull_meV_per_atom": 3, "magnetic_order": "none"}, "notes_on_the_results": {"notes": ["As cut, the slab has an electric field inside, from a polar cut or from charge that passes between its sides, and it wasn't relaxed. Another termination of this face needn't have one. Such a field tilts a slab's levels, and makes its energy depend on its thickness. So its figures are unreliable, and none is given as a value."], "on_the_method": {"known_error": "None applies, since it gives no value."}}, "run_times": {"this_property": ["The learned potential PET-OMat, first guess at the structure, which DFT may not use (8 atoms): 8 s on 4 vCPUs (AMD EPYC).", "The learned potential PET-OMat, screening and relaxations of candidate slabs, 3 runs (at most 128 atoms): from 50 s (1 face) to 4.1 min (13 faces) on 16 vCPUs (AMD EPYC), summing to 6.3 min.", "r²SCAN+rVV10 relaxation in a fixed cell, 6 runs (cell with vacuum): from 14 s (24 atoms, 9 k-points, 4 steps) to 80 s (64 atoms, 8 k-points, 5 steps) on 16 vCPUs (AMD EPYC), summing to 5.3 min.", "r²SCAN+rVV10 single point, 6 runs: from 7 s (8 atoms, 128 k-points) to 48 s (24 atoms, 9 k-points, cell with vacuum) on 4 vCPUs (AMD EPYC), summing to 2.3 min.", "r²SCAN+rVV10 single point, 11 runs: from 17 s (16 atoms, 90 k-points) to 2.2 min (64 atoms, 49 k-points, cell with vacuum) on 16 vCPUs (AMD EPYC), summing to 8.5 min.", "r²SCAN+rVV10 single point with band energies, 3 runs (cell with vacuum): from 69 s (40 atoms, 16 k-points, bands at 20 k-points) to 2.2 min (64 atoms, 15 k-points, bands at 14 k-points) on 16 vCPUs (AMD EPYC), summing to 5.5 min.", "r²SCAN+rVV10 single point with band energies, 2 runs (8 atoms, bands at 1 k-point): 7 s (32 k-points) and 8 s (75 k-points) on 4 vCPUs (AMD EPYC).", "HSE06 single point with band energies (8 atoms, 75 k-points, bands at 5 k-points): 25 s on 16 vCPUs (AMD EPYC).", "HSE06 single point, 2 runs (cell with vacuum): 7.8 min (24 atoms, 9 k-points) and 54 min (48 atoms, 6 k-points) on 16 vCPUs (AMD EPYC).", "HSE06 single point (48 atoms, 6 k-points, cell with vacuum): 26 min on 32 vCPUs (AMD EPYC).", "Together these used 37 vCPU-hours.", "These runs were for 4 cuts of its faces together."]}}